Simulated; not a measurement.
{"formula": "CaScSb", "space_group": "P4/nmm", "property": "Mössbauer parameters", "of": {"nucleus": "121Sb"}, "method": {"name": "r²SCAN+rVV10", "program": "dft", "known_error": "In our tests its isomer shifts missed 16 measured ones by 0.5 mm/s on average, and its quadrupole couplings missed 83 measured ones of various elements, three of them Sb's, by 10% in the median."}, "notes": ["The parameters are for atoms at rest. Velocities are for the γ ray of 37.13 keV. The coupling is eQVzz, for the ground level's tabulated quadrupole moment Q of −543 mb (Stone, IAEA, INDC(NDS)-0833, 2021).", "The hyperfine field rests on the calculated magnetic order, leaves out its orbital and dipolar parts, and isn't given as a value. At Sb in Pd₂MnSb it was 15% too large (Phys. Rev. C 13, OSTI 7362589).", "The isomer shift is against InSb, from the density at the nucleus by a straight line that is fitted to the measured shifts of 16 sites. In our tests that line put InSb itself at +0.47 mm/s, and not at zero. How well it ranks similar crystals hasn't been tested.", "Spin–orbit coupling is left out, which can move the gradients at and beside Sb. In our tests it moved some heavy elements' by next to nothing, and Bi's in Bi₂Se₃ by over half.", "The gradients are those of the magnetic state, whose order, uneven filling of the orbitals or slight distortion can give a site a gradient or an asymmetry that the structure's symmetry forbids.", "The remaining notes are on the crystal's structure and ground state.", "r²SCAN+rVV10 can give a metal moments that are too large, or that the real one lacks, and can choose the wrong order."], "caution": "The crystal's structure or ground state is in some doubt; see the notes after the results.", "values": {"sites": {"Sb": {"isomer_shift_mm_per_s": 1.86, "quadrupole_coupling_mm_per_s": -1.86, "Vzz_1e21_V_per_m2": 4.24, "asymmetry": 0.28, "Vzz_axis": "along c (towards a neighbouring Ca)", "contact_hyperfine_field_T": null}}}, "structure": {"origin_choice": 2, "cell": {"a": 4.453, "c": 8.175}, "sites": [["Ca", "2c", 0.25, 0.25, 0.3459], ["Sc", "2a", 0.75, 0.25, 0], ["Sb", "2c", 0.25, 0.25, 0.7456]], "relaxed_in": "r²SCAN+rVV10", "starting_structure": "a calculated one from the Alexandria database"}, "ground_state": {"method": "r²SCAN+rVV10", "program": "dft", "energy_above_hull_meV_per_atom": 36, "magnetic_order": "antiferromagnetic", "kind_of_order_is_decided_in_this_method": false}, "notes_on_the_results": {"notes": ["At Sb the calculation gives a contact hyperfine field of zero.", "By Löwdin's projections, Sb's valence shell holds 1.55 s and 4.19 p electrons, of which the p orbital along the axis of Vzz holds 1.39 electrons, and the two across it 1.40 each on average. These counts move charge from anions to cations, so they compare only between sites with like neighbours, and to about 0.03 electron. In our tests an imbalance of under 0.2 electron followed the gradient poorly. In a few test crystals an s electron was worth about −19 mm/s of shift, and a p electron +1.", "The remaining notes are on the crystal's structure and ground state.", "The crystal lies 36 meV per atom above another structure of this formula, one from Alexandria in space group I4/mmm.", "The magnetic order is undecided, since the lowest states are too close to rank with confidence.", "In its magnetic order, a distortion strains the crystal by up to 1.2%, which is averaged out in the structure that is given."]}, "run_times": {"this_property": ["r²SCAN+rVV10 single point with electric field gradients, 2 runs (12 atoms, spin-polarised): 54 s (256 k-points) and 88 s (576 k-points) on 16 vCPUs (Intel Xeon).", "r²SCAN+rVV10 single point (12 atoms, 256 k-points, spin-polarised): 60 s on 16 vCPUs (Intel Xeon).", "Together these used 54 vCPU-minutes."]}}